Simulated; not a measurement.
{"property": "adsorption energy", "adsorbate": "HNMe2", "adsorbate_name": "dimethylamine", "adsorbate_formula": "C2H7N", "surface": "TiN(111), with a full layer of F in the places of the next N", "series": ["Adsorption of HNMe2 on TiN(111), changing how the surface is ended"], "definition": "The energy of the slab with one adsorbate, less those of the relaxed clean slab and the free adsorbate, so that a negative one means binding. It has no zero-point, thermal or spin–orbit term.", "method": "Plane-wave PAW DFT, with a dipole correction and Gaussian smearing of 0.2 eV, extrapolated to none. r²SCAN+rVV10 relaxed the slabs at a cutoff of 570 eV with a shifted 2×2 mesh, and their energies are single points with a shifted 3×3 mesh. rev-vdW-DF2 and vdW-DF2 each relaxed the lowest structure and its references again, with no search of its own (so a looser form may be lower in it) and with the slab scaled to its own lattice, at 510 eV (570 for vdW-DF2). The free adsorbate is in a box, at Γ with 0.01 eV of smearing, relaxed from a conformer that the learned potential OrbMol chose. The DFT code's cutoffs are the middle of a smooth edge, and its single points have its search for lower electronic states. The slab's runs have no spin.", "slab": "The slab was cut from the bulk crystal, with 7 atomic layers, of which 4 are Ti. The lowest 3 are held at the bulk's places. A held layer of O covers its back. Its cell has 48 Ti, 36 N, 12 F and 12 O, and one adsorbate on one side, which is 1.08 per nm².", "search": "The learned potential PET-MAD with D3 and another learned potential proposed poses from 240 starts and 48 further moves. DFT took a few steps in 10 trials, and went on to relax 4. The search was for the whole molecule, and didn't look for its reactions, whose products may lie much lower. Starts were put in contact, so a barrier may lie between the gas and a structure here.", "known_errors": "This sort of face wasn't checked against measurements. On others r²SCAN+rVV10 mostly bound small adsorbates too strongly, with mean errors of 23% for atoms, radicals and CO on bare metals, 31% for other molecules there and 41% on bare conducting compounds. Against the RPA on its own structures, on Cu, Ru, Mo and TiN, r²SCAN+rVV10 bound molecules more strongly by 0.42 eV on average (44%, in 38 cases), and atoms and radicals by 0.45 eV (12%, in 17). rev-vdW-DF2 did so by 21% and 13%. In 70 random cases, two searches that were at least as thorough as this one differed by over 0.05 eV in five (by up to 1.2 eV, or about 50%), and in a sixth only one of them found a minimum with the molecule whole. So a lower structure is missed in a few per cent or more. In 25 cases, 1.3 to 2 times the area moved the energy by 0.02 eV on average (1%), and 0.19 at most. On ten metallic faces two more held layers moved CO's and O's energies by 0.06 eV on average (2%), and by 0.13 at most.", "notes": ["The full, ordered layer is an idealised ending."], "adsorption_energy_eV": {"r²SCAN+rVV10": -0.36, "rev-vdW-DF2": -0.28, "vdW-DF2": -0.33}, "agreement": "The 3 functionals agree on the sign. They span 0.08 eV, or 22% of r²SCAN+rVV10's value.", "in_r²SCAN+rVV10": {"geometry": {"about": "A bond here is a distance within 0.4 Å of the sum of two covalent radii, or 0.3 Å with H.", "binding": "No atom of it is within bonding distance of the surface, and it has no ordinary hydrogen bond.", "pair_that_comes_nearest_to_a_bond_ang": {"adsorbate N to surface Ti": 3.29}, "height_of_its_lowest_N_over_the_outermost_F_ang": 2.11, "largest_move_in_the_slab_but_for_H_ang": {"F": 0.1}, "shortest_distance_to_its_periodic_images_ang": 6.67}, "parts_of_the_energy_eV": {"straining_the_slab": 0.08, "straining_the_adsorbate": 0.0, "joining_the_two_in_those_shapes": -0.44}, "rVV10's_term_within_the_whole_eV": -0.26, "bader_charges_e": {"net_on_the_adsorbate's_atoms": 0.05}, "dipole_of_the_free_adsorbate_debye": 0.97, "work_function_clean_and_covered_eV": [4.33, 3.84], "d_band_centre_of_the_clean_site_from_the_fermi_level_eV": {"Ti": 0.66}, "other_relaxed_structures": [{"binding": "No atom of it is within bonding distance of the surface, and it has no ordinary hydrogen bond.", "energy_from_the_same_zero_eV": -0.32}], "structure": {"about": "In Å, from the slab's nearest atom, with z along the outward normal.", "cell_ang": [[10.347, 0.0, 0.0], [-5.174, 8.961, 0.0], [0.0, 0.0, 30.0]], "adsorbate": ["C 1.53 -0.39 2.69", "N 0.92 -1.58 2.12", "C 1.48 -2.80 2.67", "H 1.04 0.50 2.30", "H 1.50 -0.36 3.79", "H 2.59 -0.35 2.39", "H -0.08 -1.56 2.28", "H 0.96 -3.67 2.27", "H 1.44 -2.84 3.77", "H 2.53 -2.88 2.38"], "nearest_atoms_of_the_slab": ["F 0.00 0.00 0.00", "F 0.04 -3.13 -0.08", "F 2.77 -1.60 0.00", "F 2.67 -4.55 0.06", "F 2.67 1.43 0.07", "F -2.50 -1.56 0.07", "Ti 0.97 -1.53 -1.17", "F 0.05 -6.05 0.02", "F 0.07 2.91 -0.06", "F 5.23 -3.07 0.02", "F 5.25 -0.08 -0.06", "Ti 0.99 -4.62 -1.24", "Ti 0.99 1.37 -1.24", "Ti 3.46 -0.06 -1.24", "Ti 3.52 -3.10 -1.25"]}}, "as_the_other_functionals_relaxed_it": {"rev-vdW-DF2": {"lattice_longer_by_percent": 0.1, "distance_from_its_N_to_Ti_ang": 3.53}, "vdW-DF2": {"lattice_longer_by_percent": 2.5, "distance_from_its_N_to_Ti_ang": 3.49}}, "orbital_levels_from_the_vacuum_eV": {"about": "An empty level within 1.2 eV of the vacuum is left out.", "r²SCAN+rVV10": {"free_adsorbate": {"highest_filled": -5.28}}}, "runs_below": "They are those on the slab with its adsorbate, and any that ran out of memory. The references' had like inputs, and are left out with their warnings. The first steps were stopped after six on purpose, which the DFT code can call a failure.", "run_times": ["relaxations with a learned potential, and not DFT (118 atoms): 12 s on one shared H100.", "search for poses with the learned potential PET-MAD-S 1.6.0 and D3 (118 atoms): 978 s on 16 vCPUs (AMD EPYC).", "r²SCAN+rVV10 first steps from several poses in the DFT code, 3 runs (118 atoms): 817 to 1,659 s each on 8 vCPUs (Intel Xeon).", "r²SCAN+rVV10 relaxation, 4 runs (118 atoms): 86 to 725 s each on 8 vCPUs (AMD EPYC, Intel Xeon).", "run in the DFT code that needed more memory, 2 runs: 610 to 920 s each on 8 vCPUs (AMD EPYC).", "r²SCAN+rVV10 single point (118 atoms): 1,114 s on 16 vCPUs (Intel Xeon).", "r²SCAN+rVV10 single point (118 atoms): 545 s on 8 vCPUs (AMD EPYC).", "rev-vdW-DF2 relaxation (118 atoms): 164 s on 8 vCPUs (AMD EPYC).", "rev-vdW-DF2 single point (118 atoms): 303 s on 8 vCPUs (Intel Xeon).", "vdW-DF2 relaxation (118 atoms): 288 s on 8 vCPUs (AMD EPYC).", "vdW-DF2 single point (118 atoms): 202 s on 8 vCPUs (Intel Xeon)."]}